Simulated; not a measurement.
{"formula": "Rb(H2S)(SH)", "space_group": "P-1", "property": "band gap", "method": {"name": "HSE06, without phonons or spin–orbit coupling, but for the values that name the coupling", "program": "dft", "known_error": "In our tests on crystals other than halides to which it gave 4 to 6 eV, HSE06 missed 14 measured band gaps by 0.4 eV on average, nearly always too narrow, and 28 edges of absorption by as much, either way."}, "notes": ["Coordinates of k are in the reciprocal axes of the conventional cell."], "caution": "The crystal's structure or ground state is in some doubt; see the notes after the results.", "structure": {"cell": {"a": 5.272, "b": 7.45, "c": 6.89, "alpha": 114.01, "beta": 100.53, "gamma": 105.07}, "sites": [["Rb", "2i", 0.2375, 0.1335, 0.341], ["H", "2i", 0.1519, 0.5816, 0.8375], ["H", "2i", 0.2094, 0.6353, 0.192], ["H", "2i", 0.3543, 0.3345, 0.9012], ["S", "2i", 0.0928, 0.5771, 0.3293], ["S", "2i", 0.4357, 0.1802, 0.9098]], "relaxed_in": "r²SCAN+rVV10", "starting_structure": "a calculated one from the Alexandria database"}, "values": {"band_gap_eV": 4.74, "gap_type": "indirect", "valence_top_at": "zone-boundary point k = (0, 0.5, −0.5)", "conduction_bottom_at": "Γ", "least_direct_gap_eV": 4.77, "least_direct_gap_at": "Γ", "band_gap_with_spin_orbit_eV": 4.73}, "ground_state": {"method": "r²SCAN+rVV10", "program": "dft", "energy_above_hull_meV_per_atom": 12, "band_gap_eV": 4.14, "magnetic_order": "none"}, "notes_on_the_results": {"notes": ["The gap with spin–orbit coupling is HSE06's, less the 0.01 eV that the coupling takes from the gap in r²SCAN on this structure.", "The remaining notes are on the crystal's structure and ground state.", "The crystal's strongest bonds, judged by their lengths, formed layers before its relaxation, and now form a three-dimensional network."]}, "run_times": {"this_property": ["HSE06 single point with band energies (12 atoms, 36 k-points, bands at 11 k-points): 10 s on 16 vCPUs (AMD EPYC).", "r²SCAN single point (12 atoms, 45 k-points): 7 s on 4 vCPUs (AMD EPYC).", "r²SCAN single point (12 atoms, 175 k-points): 7 s on 16 vCPUs (AMD EPYC).", "r²SCAN single point with band energies (12 atoms, 45 k-points, bands at 149 k-points): 7 s on 16 vCPUs (AMD EPYC).", "r²SCAN single point with band energies (12 atoms, 45 k-points, bands at 30 k-points): 7 s on 4 vCPUs (AMD EPYC).", "r²SCAN+SOC single point with band energies (12 atoms, 45 k-points, with a search for the band edges over many further k-points): 8 s on 16 vCPUs (AMD EPYC).", "Together these used 9.5 vCPU-minutes.", "Of these, the runs added for a study of the band edges with spin–orbit coupling (methods run: r²SCAN, r²SCAN+SOC) used 6.8 vCPU-minutes.", "A calculation may also rest on runs that weren't added for it."]}}